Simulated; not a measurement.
{"series": "The ions of VEt3X, in the gas", "what_changes": "the ligand X", "about": "These values are gathered from the members' own records, and the series may have further members that aren't given here. A pair of members is compared in the methods that have both. The methods disagree on it if two put it in opposite orders, each by more than any stated margin, and it's otherwise too close to tell if one is within that margin. Signs are counted likewise. A percentage is null where the mean size is within the margin. Agreement between methods doesn't show that they're right.", "quantities": [{"quantity": "the vertical ionisation energy, in eV", "methods_and_checks": ["Single points in PySCF, in a triple-zeta basis with diffuse functions (quadruple zeta for CCSD(T)), on ωB97X-D3(BJ) structures, with a shared spin–orbit shift and, unless the value is vertical, zero-point energy. A member may never have been made. The check that follows covers only the members that are marked as within it. On 24 measured vertical ionisation energies of transition metals' compounds (d⁰ and d¹⁰ halides and oxides, metallocenes and two carbonyls), ωB97M-V is off by a mean of 0.22 eV (2.3%), which passes the limit of 5% that was set beforehand, as do its trends."], "members": [{"member": "VHEt3 (X = H)", "ωB97M-V": 7.34, "PBE0-D3(BJ)": 7.24, "r²SCAN-D4": 6.96, "B2GP-PLYP-D3(BJ)": 6.89, "CCSD(T)": 7.11}, {"member": "VEt4 (X = Et)", "ωB97M-V": 6.9, "PBE0-D3(BJ)": 6.78, "r²SCAN-D4": 6.47, "B2GP-PLYP-D3(BJ)": 6.39}, {"member": "VEt3(OH) (X = OH, hydroxo)", "ωB97M-V": 7.25, "PBE0-D3(BJ)": 7.13, "r²SCAN-D4": 6.78, "B2GP-PLYP-D3(BJ)": 6.82}], "agreement": {"margin": 0.05, "all methods": {"on_each_member's_sign": {"agree": 3, "disagree": 0}, "on_each_pair's_order": {"agree": 3, "disagree": 0}}, "PBE0-D3(BJ) against ωB97M-V": {"on_each_member's_sign": {"agree": 3, "disagree": 0}, "on_each_pair's_order": {"agree": 3, "disagree": 0}, "mean_difference": -0.113, "mean_absolute_difference_as_percent_of_the_mean_size": 1.6, "mean_absolute_difference_in_changes_between_members_as_percent_of_their_mean_size": 4.5}, "r²SCAN-D4 against ωB97M-V": {"on_each_member's_sign": {"agree": 3, "disagree": 0}, "on_each_pair's_order": {"agree": 3, "disagree": 0}, "mean_difference": -0.427, "mean_absolute_difference_as_percent_of_the_mean_size": 6.0, "mean_absolute_difference_in_changes_between_members_as_percent_of_their_mean_size": 20.5}, "B2GP-PLYP-D3(BJ) against ωB97M-V": {"on_each_member's_sign": {"agree": 3, "disagree": 0}, "on_each_pair's_order": {"agree": 3, "disagree": 0}, "mean_difference": -0.463, "mean_absolute_difference_as_percent_of_the_mean_size": 6.5, "mean_absolute_difference_in_changes_between_members_as_percent_of_their_mean_size": 18.2}}}, {"quantity": "the adiabatic ionisation energy, in eV", "methods_and_checks": ["Single points in PySCF, in a triple-zeta basis with diffuse functions (quadruple zeta for CCSD(T)), on ωB97X-D3(BJ) structures, with a shared spin–orbit shift and, unless the value is vertical, zero-point energy. A member may never have been made. Each ion has the lowest form that any start reached. Other isomers weren't searched for, and may lie lower. The check that follows covers only the members that are marked as within it. On 23 measured adiabatic ionisation energies of transition metals' compounds (small oxides, carbonyls, Cp compounds and three monofluorides), ωB97M-V is off by a mean of 0.22 eV (2.9%), which passes the limit of 5% that was set beforehand, as do its trends."], "members": [{"member": "VHEt3 (X = H)", "note": "VHEt3⁺ has 3 new V–C contacts at a bonding distance (2.27, 2.34, 2.36 Å), 3 new V–H contacts at a bonding distance (1.91, 1.94, 2.11 Å) and 1 new C–H contact at a bonding distance (1.12 Å). So this value isn't comparable with an intact ion's.", "ωB97M-V": 5.55, "PBE0-D3(BJ)": 5.49, "r²SCAN-D4": 5.74, "B2GP-PLYP-D3(BJ)": 5.68, "CCSD(T)": 5.68}, {"member": "VEt4 (X = Et)", "note": "VEt4⁺ has 3 new V–C contacts at a bonding distance (2.36, 2.39 Å), 4 new V–H contacts at a bonding distance (1.93, 1.94, 2.09, 2.10 Å) and 1 new C–C contact at a bonding distance (1.53 Å). So this value isn't comparable with an intact ion's.", "ωB97M-V": 5.51, "PBE0-D3(BJ)": 5.49, "r²SCAN-D4": 5.8, "B2GP-PLYP-D3(BJ)": 5.75}, {"member": "VEt3(OH) (X = OH, hydroxo)", "ωB97M-V": 6.9, "PBE0-D3(BJ)": 6.79, "r²SCAN-D4": 6.47, "B2GP-PLYP-D3(BJ)": 6.39}], "agreement": {"margin": 0.05, "all methods": {"on_each_member's_sign": {"agree": 3, "disagree": 0}, "on_each_pair's_order": {"agree": 2, "disagree": 0, "too_close_to_tell": 1}}, "PBE0-D3(BJ) against ωB97M-V": {"on_each_member's_sign": {"agree": 3, "disagree": 0}, "on_each_pair's_order": {"agree": 2, "disagree": 0, "too_close_to_tell": 1}, "mean_difference": -0.0633, "mean_absolute_difference_as_percent_of_the_mean_size": 1.1, "mean_absolute_difference_in_changes_between_members_as_percent_of_their_mean_size": 6.5}, "r²SCAN-D4 against ωB97M-V": {"on_each_member's_sign": {"agree": 3, "disagree": 0}, "on_each_pair's_order": {"agree": 2, "disagree": 0, "too_close_to_tell": 1}, "mean_difference": 0.0167, "mean_absolute_difference_as_percent_of_the_mean_size": 5.1, "mean_absolute_difference_in_changes_between_members_as_percent_of_their_mean_size": 51.8}, "B2GP-PLYP-D3(BJ) against ωB97M-V": {"on_each_member's_sign": {"agree": 3, "disagree": 0}, "on_each_pair's_order": {"agree": 2, "disagree": 0, "too_close_to_tell": 1}, "mean_difference": -0.0467, "mean_absolute_difference_as_percent_of_the_mean_size": 4.9, "mean_absolute_difference_in_changes_between_members_as_percent_of_their_mean_size": 54.0}}}, {"quantity": "the adiabatic electron affinity, in eV", "methods_and_checks": ["Single points in PySCF, in a triple-zeta basis with diffuse functions (quadruple zeta for CCSD(T)), on ωB97X-D3(BJ) structures, with a shared spin–orbit shift and, unless the value is vertical, zero-point energy. A member may never have been made. Each ion has the lowest form that any start reached. Other isomers weren't searched for, and may lie lower. The check that follows covers only the members that are marked as within it. On 36 measured adiabatic electron affinities of transition metals' compounds (mostly oxides and carbonyls, with only two halides), ωB97M-V is off by a mean of 0.20 eV (9.8%), which passes the limit of 12% that was set beforehand, as do its trends."], "members": [{"member": "VHEt3 (X = H)", "ωB97M-V": 1.74, "PBE0-D3(BJ)": 1.58, "r²SCAN-D4": 1.38, "B2GP-PLYP-D3(BJ)": 1.46, "CCSD(T)": 1.56}, {"member": "VEt4 (X = Et)", "ωB97M-V": 1.56, "PBE0-D3(BJ)": 1.38, "r²SCAN-D4": 1.18, "B2GP-PLYP-D3(BJ)": 1.24}, {"member": "VEt3(OH) (X = OH, hydroxo)", "ωB97M-V": 1.47, "PBE0-D3(BJ)": 1.29, "r²SCAN-D4": 1.06, "B2GP-PLYP-D3(BJ)": 1.19}], "agreement": {"margin": 0.05, "all methods": {"on_each_member's_sign": {"agree": 3, "disagree": 0}, "on_each_pair's_order": {"agree": 2, "disagree": 0, "too_close_to_tell": 1}}, "PBE0-D3(BJ) against ωB97M-V": {"on_each_member's_sign": {"agree": 3, "disagree": 0}, "on_each_pair's_order": {"agree": 3, "disagree": 0}, "mean_difference": -0.173, "mean_absolute_difference_as_percent_of_the_mean_size": 10.9, "mean_absolute_difference_in_changes_between_members_as_percent_of_their_mean_size": 7.4}, "r²SCAN-D4 against ωB97M-V": {"on_each_member's_sign": {"agree": 3, "disagree": 0}, "on_each_pair's_order": {"agree": 3, "disagree": 0}, "mean_difference": -0.383, "mean_absolute_difference_as_percent_of_the_mean_size": 24.1, "mean_absolute_difference_in_changes_between_members_as_percent_of_their_mean_size": 18.5}, "B2GP-PLYP-D3(BJ) against ωB97M-V": {"on_each_member's_sign": {"agree": 3, "disagree": 0}, "on_each_pair's_order": {"agree": 2, "disagree": 0, "too_close_to_tell": 1}, "mean_difference": -0.293, "mean_absolute_difference_as_percent_of_the_mean_size": 18.4, "mean_absolute_difference_in_changes_between_members_as_percent_of_their_mean_size": 14.8}}}, {"quantity": "the peak of the total cross section for ionisation by electrons, in Å²", "methods_and_checks": ["The binary-encounter-Bethe (BEB) model, on PySCF's Hartree–Fock orbitals with its threshold moved to DFT's ionisation energy, or on G₀W₀'s levels from ωB97X-D3(BJ). Both have core potentials beyond Ne. On 1 measured peak cross section of a transition metal's compound, BEB on Hartree–Fock's levels is off by 0.30 Å² (2.0%), but that is too few to judge."], "members": [{"member": "VHEt3 (X = H)", "BEB on Hartree–Fock's levels": 20.9, "BEB on G₀W₀'s levels": 23.9}, {"member": "VEt4 (X = Et)", "BEB on Hartree–Fock's levels": 26.3, "BEB on G₀W₀'s levels": 30.3}, {"member": "VEt3(OH) (X = OH, hydroxo)", "BEB on Hartree–Fock's levels": 22.0, "BEB on G₀W₀'s levels": 25.5}], "agreement": {"BEB on G₀W₀'s levels against BEB on Hartree–Fock's levels": {"on_each_member's_sign": {"agree": 3, "disagree": 0}, "on_each_pair's_order": {"agree": 3, "disagree": 0}, "mean_difference": 3.5, "mean_absolute_difference_as_percent_of_the_mean_size": 15.2, "mean_absolute_difference_in_changes_between_members_as_percent_of_their_mean_size": 18.5}}}, {"quantity": "the mean static electronic polarisability, in Å³", "methods_and_checks": ["ωB97M-V without its VV10 term, in PySCF, with all electrons in x2c-TZVPPall and diffuse functions. The polarisability is the electronic part alone, from the dipole in small static fields. The check that follows covers only the members that are marked as within it. On 16 measured polarisabilities (of hydrides, halides, three metallocenes and OsO4), ωB97M-V is off by a mean of 0.31 Å³ (3.6%), which passes the limit of 6% that was set beforehand, as do its trends."], "members": [{"member": "VHEt3 (X = H)", "ωB97M-V": 18.4}, {"member": "VEt4 (X = Et)", "ωB97M-V": 22.0}, {"member": "VEt3(OH) (X = OH, hydroxo)", "ωB97M-V": 18.4}]}]}